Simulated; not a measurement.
{"material": "amorphous SiO₂/largely crystalline HfO₂ with an oxide layer of 75% Ce and 25% Sc", "family": "dipole layers between amorphous silica and largely crystalline hafnia", "design": {"dopant": "Ce", "codopant": "Sc", "share": 25}, "added_cations_1e14_per_cm2": {"Ce": 5.44, "Sc": 1.81}, "method": "Learned potentials made this structure. NEP89 quenched the two films, and PET-MAD relaxed them, and then, with every mass set to 25 u, melted the middle of the stack at 5000 K, held it at 3200 K for 4.5 ps, cooled it to 1400 K in 9 ps and then to 100 K, and relaxed it. r²SCAN at 500 eV (PAW, Γ point, dipole correction) then relaxed it for up to 12 steps, towards 0.12 eV/Å. Atoms tagged 0 stayed where the potentials put them, and those tagged 2 moved as one body. The undoped stacks' and crystalline oxides' values were calculated beforehand in the DFT code, with the same PAW files. A threshold shift is the vacuum step of a blank, which is the same stack with a layer of HfO₂, less this stack's.", "check_against_measurements": "This method missed its check: for six elements, differences between mean shifts were 0.32 V off, where 0.25 was allowed and predicting no change gives 0.44. That supports a large change's direction, and not its size. The other quantities are unchecked. No measured shift was compared for Ce. Measured with Sc alone, in other stacks: −0.05 V for a whole film of its oxide, with fixed charge taken out (Adachi et al., ECS Transactions 11(4), 157, 2007).", "limits": "There is no silicon channel, gate metal or fixed charge, and the layer was put at the interface by hand. The potentials have no explicit long-range electrostatics. PET-MAD's energies favour large dipoles more than r²SCAN's do, so it probably exaggerates differences between layers. The slab's free faces can set its gap. The melt's height is fixed by an assumed volume for each oxide, which the added thickness mostly repeats.", "note": "This is one small glass. Its step scatters from glass to glass by 0.6 to 1.2 V, depending on the layer, so only the mean of many is a prediction. A state's shares are as the DFT code divides it among the atoms, and another division would give other shares.", "zero_of_the_shifts": "The blank only adds HfO₂ to HfO₂, which should shift nothing, yet its vacuum step lies 0.26 ± 0.05 V from that of the stack with no layer, for an unknown cause. So the zero of these shifts is unsure by about that much, and those from the blank were mostly more negative than the measured ones.", "threshold_shift_of_all_cells_V": {"mean": -0.376, "standard_error": 0.057, "cells": 125, "mean_from_the_stack_with_no_layer": -0.111}, "r2SCAN": {"vacuum_step_hafnia_less_silica_eV": -0.671, "slab_gap_eV": 0.213, "highest_filled_state_shares": {"O": 0.94, "Si": 0.0, "Hf": 0.05, "Ce": 0.01, "Sc": 0.0}, "lowest_empty_state_shares": {"O": 0.03, "Si": 0.0, "Hf": 0.0, "Ce": 0.97, "Sc": 0.0}, "threshold_shift_V": -1.031, "largest_force_left_eV_per_angstrom": 0.073, "dopants": {"Ce": {"effective_coordination_number": 4.9, "oxygen_bond_angstrom": 2.239, "share_of_its_oxygens_on_Si": 0.46, "share_of_its_oxygens_on_Hf": 0.5}, "Sc": {"effective_coordination_number": 5.45, "oxygen_bond_angstrom": 2.137, "share_of_its_oxygens_on_Si": 0.17, "share_of_its_oxygens_on_Hf": 0.92}}, "Si_O_Si_bridges": 39, "oxygens_on_one_Si": 19, "O_O_bonds": 0}, "structure_from_the_learned_potentials": {"cell_angstrom": [10.5, 10.5, 29.0], "elements": "O O O O O Si Si Si Si O Si Si O O O O O O O O Si Si O O Si Si O O O O Si O O Si Si O O Si O O Si Si Si Si O Si O O O O O O Si Si O O O Si O O O O O Si O O O O O Si O O Hf O Hf Hf Hf Hf O O O O O O O O O O O Hf O O O O O O O O O O O O O O Hf Hf Hf O O O O O Hf Hf Hf O O O O O Hf Hf Hf Hf Hf Hf O Hf O Hf Hf O O O O O Hf Hf O O Hf O O O O O Ce O Ce Ce O Ce O O Ce O O Sc Sc O Ce O O O O O O", "tags": "01101001111001001110010101100011110000111111101110000111000000000011100122111121112121122122212112121221121221212121121212212222112211112122211211111111111111111111111", "positions_angstrom": [[1.5, 6.109, 8.441], [7.643, 9.529, 13.186], [2.496, 7.498, 12.072], [9.453, 1.032, 5.114], [3.73, 5.356, 13.01], [4.208, 8.184, 6.12], [9.647, 2.476, 5.909], [6.555, 5.047, 16.717], [2.668, 6.543, 13.447], [3.548, 9.319, 10.317], [8.31, 4.65, 9.269], [3.072, 6.487, 8.308], [7.533, 4.379, 7.811], [5.057, 3.548, 14.374], [8.498, 3.562, 5.496], [2.8, 2.696, 7.434], [2.043, 1.152, 9.659], [6.292, 5.436, 12.806], [3.232, 7.58, 14.63], [9.347, 2.106, 7.472], [7.524, 4.675, 6.224], [5.068, 4.396, 13.028], [7.769, 8.031, 7.553], [8.852, 3.213, 9.8], [6.704, 9.218, 7.583], [0.109, 6.861, 8.792], [4.776, 1.716, 18.859], [3.265, 4.152, 5.349], [8.193, 6.123, 5.84], [9.105, 8.671, 5.313], [7.672, 5.677, 11.989], [10.117, 1.605, 11.654], [9.101, 0.61, 9.642], [8.87, 1.907, 10.703], [9.963, 10.041, 5.626], [0.976, 9.902, 5.106], [5.645, 8.907, 6.398], [2.952, 1.328, 8.298], [7.556, 1.809, 11.693], [8.893, 4.965, 12.798], [8.724, 8.356, 12.801], [3.723, 7.79, 11.016], [5.897, 1.707, 11.909], [5.773, 3.025, 18.718], [9.543, 5.706, 9.241], [2.338, 2.895, 5.877], [5.374, 0.915, 13.232], [3.686, 6.719, 9.805], [7.348, 5.153, 10.462], [3.351, 7.867, 7.473], [0.69, 3.065, 5.745], [9.98, 10.101, 7.248], [4.397, 5.188, 5.987], [4.838, 10.178, 9.693], [5.88, 9.154, 8.999], [8.041, 7.265, 11.818], [5.934, 4.643, 5.784], [2.359, 10.478, 5.722], [3.961, 5.355, 7.556], [3.424, 9.337, 5.3], [2.252, 0.192, 7.354], [2.692, 1.472, 5.127], [4.458, 0.77, 8.562], [8.807, 7.499, 6.446], [10.143, 7.243, 7.309], [4.354, 6.725, 5.372], [9.686, 2.27, 15.314], [5.24, 3.196, 11.846], [3.886, 10.322, 15.135], [9.003, 0.622, 8.03], [7.481, 0.161, 7.6], [5.027, 5.467, 16.407], [4.006, 5.019, 23.465], [5.156, 3.268, 23.89], [8.229, 8.467, 19.774], [2.938, 8.922, 16.214], [5.184, 1.648, 15.147], [0.374, 6.728, 18.394], [10.406, 3.278, 23.894], [4.183, 9.095, 17.759], [4.232, 6.879, 19.78], [1.853, 3.257, 20.141], [2.714, 3.276, 23.84], [6.416, 3.388, 17.176], [5.476, 5.019, 22.076], [9.511, 10.2, 19.915], [1.768, 1.455, 18.225], [5.475, 8.521, 22.073], [10.402, 10.277, 23.888], [5.724, 10.286, 18.518], [7.96, 10.275, 23.839], [8.002, 8.525, 21.882], [5.477, 1.522, 22.071], [7.172, 1.508, 18.484], [2.711, 10.273, 23.836], [6.333, 8.15, 15.28], [10.232, 6.634, 16.377], [2.755, 1.528, 21.881], [9.871, 4.918, 18.333], [2.753, 8.526, 21.876], [6.914, 10.218, 20.273], [5.153, 10.272, 23.886], [5.151, 6.77, 23.888], [7.257, 1.88, 14.771], [3.164, 5.273, 19.836], [1.341, 10.278, 22.363], [2.963, 1.314, 19.801], [8.004, 5.024, 21.884], [10.402, 6.774, 23.89], [7.037, 6.816, 20.346], [7.959, 6.778, 23.839], [4.202, 10.153, 20.018], [6.594, 3.272, 22.364], [8.544, 1.413, 19.89], [1.344, 3.278, 22.365], [1.31, 10.057, 16.391], [4.432, 4.09, 18.714], [8.006, 1.527, 21.883], [1.662, 10.212, 20.146], [7.963, 3.275, 23.841], [0.469, 3.258, 18.536], [4.004, 8.521, 23.462], [9.254, 8.524, 23.467], [8.248, 5.174, 19.725], [6.59, 6.771, 22.364], [9.257, 5.024, 23.468], [2.71, 6.776, 23.832], [4.009, 1.521, 23.464], [9.679, 8.469, 18.097], [8.038, 1.472, 16.554], [6.592, 10.273, 22.364], [0.225, 8.526, 22.077], [6.079, 0.534, 16.584], [9.422, 3.216, 20.038], [3.568, 2.442, 16.147], [7.097, 8.803, 18.108], [9.258, 1.527, 23.468], [3.099, 8.469, 19.682], [0.227, 1.53, 22.077], [2.755, 5.021, 21.879], [1.339, 6.775, 22.361], [9.495, 6.795, 19.928], [1.642, 6.774, 20.226], [0.225, 5.026, 22.075], [9.151, 7.573, 14.165], [9.952, 9.275, 12.197], [1.473, 1.639, 15.712], [8.762, 10.239, 15.875], [9.228, 0.898, 13.7], [8.3, 8.109, 16.265], [1.184, 3.579, 16.562], [9.822, 5.325, 14.743], [9.742, 1.594, 17.997], [5.52, 0.608, 10.795], [0.82, 10.102, 10.699], [2.092, 5.296, 18.144], [6.667, 3.462, 20.049], [3.44, 4.347, 16.782], [0.455, 10.152, 18.383], [5.052, 7.952, 11.9], [5.446, 8.997, 13.742], [7.721, 5.322, 15.61], [0.366, 8.182, 9.7], [0.796, 0.763, 13.877], [1.302, 5.844, 13.936], [1.815, 8.264, 18.076], [7.209, 5.649, 18.076]]}, "structure_after_r2SCAN": {"cell_angstrom": [10.5, 10.5, 29.0], "elements": "O O O O O Si Si Si Si O Si Si O O O O O O O O Si Si O O Si Si O O O O Si O O Si Si O O Si O O Si Si Si Si O Si O O O O O O Si Si O O O Si O O O O O Si O O O O O Si O O Hf O Hf Hf Hf Hf O O O O O O O O O O O Hf O O O O O O O O O O O O O O Hf Hf Hf O O O O O Hf Hf Hf O O O O O Hf Hf Hf Hf Hf Hf O Hf O Hf Hf O O O O O Hf Hf O O Hf O O O O O Ce O Ce Ce O Ce O O Ce O O Sc Sc O Ce O O O O O O", "tags": "01101001111001001110010101100011110000111111101110000111000000000011100122111121112121122122212112121221121221212121121212212222112211112122211211111111111111111111111", "positions_angstrom": [[1.5, 6.109, 8.441], [8.108, 9.433, 13.222], [2.817, 7.404, 12.172], [9.453, 1.032, 5.114], [4.123, 5.234, 13.035], [4.208, 8.184, 6.12], [9.647, 2.476, 5.909], [7.171, 4.935, 16.722], [3.077, 6.41, 13.492], [3.635, 9.342, 10.397], [8.359, 4.614, 9.259], [3.072, 6.487, 8.308], [7.533, 4.379, 7.811], [5.43, 3.411, 14.472], [8.498, 3.562, 5.496], [2.8, 2.696, 7.434], [2.085, 1.182, 9.667], [6.668, 5.333, 12.943], [3.714, 7.385, 14.674], [9.347, 2.106, 7.472], [7.524, 4.675, 6.224], [5.446, 4.276, 13.128], [7.769, 8.031, 7.553], [8.965, 3.184, 9.761], [6.704, 9.218, 7.583], [0.115, 6.85, 8.776], [5.5, 1.578, 18.87], [3.265, 4.152, 5.349], [8.193, 6.123, 5.84], [9.105, 8.671, 5.313], [7.986, 5.562, 12.024], [10.372, 1.544, 11.534], [9.201, 0.565, 9.624], [9.072, 1.88, 10.663], [9.963, 10.041, 5.626], [0.976, 9.902, 5.106], [5.645, 8.907, 6.398], [2.952, 1.328, 8.298], [7.813, 1.72, 11.68], [9.259, 4.831, 12.699], [9.144, 8.234, 12.818], [3.921, 7.773, 11.023], [6.175, 1.619, 11.912], [6.506, 2.879, 18.709], [9.572, 5.687, 9.214], [2.338, 2.895, 5.877], [5.804, 0.749, 13.214], [3.715, 6.752, 9.786], [7.478, 5.101, 10.519], [3.351, 7.867, 7.473], [0.69, 3.065, 5.745], [9.98, 10.101, 7.248], [4.397, 5.188, 5.987], [4.9, 10.206, 9.705], [5.889, 9.146, 8.996], [8.337, 7.171, 11.891], [5.934, 4.643, 5.784], [2.359, 10.478, 5.722], [3.961, 5.355, 7.556], [3.424, 9.337, 5.3], [2.252, 0.192, 7.354], [2.692, 1.472, 5.127], [4.458, 0.77, 8.562], [8.807, 7.499, 6.446], [10.143, 7.243, 7.309], [4.354, 6.725, 5.372], [10.164, 2.387, 15.282], [5.545, 3.114, 11.926], [4.61, 10.029, 15.096], [9.003, 0.622, 8.03], [7.481, 0.161, 7.6], [5.646, 5.359, 16.451], [4.818, 4.89, 23.439], [5.968, 3.14, 23.864], [8.993, 8.343, 19.744], [3.581, 8.743, 16.251], [5.712, 1.422, 15.157], [1.074, 6.578, 18.307], [11.218, 3.149, 23.868], [4.874, 8.981, 17.756], [4.99, 6.741, 19.743], [2.623, 3.138, 20.127], [3.526, 3.147, 23.815], [7.085, 3.26, 17.136], [6.289, 4.891, 22.05], [10.284, 10.084, 19.902], [2.434, 1.327, 18.261], [6.288, 8.392, 22.048], [11.215, 10.148, 23.863], [6.432, 10.147, 18.518], [8.773, 10.147, 23.814], [8.815, 8.396, 21.856], [6.289, 1.394, 22.045], [7.861, 1.436, 18.477], [3.523, 10.144, 23.811], [6.948, 7.988, 15.256], [10.715, 6.5, 16.362], [3.567, 1.399, 21.856], [10.598, 4.763, 18.319], [3.566, 8.398, 21.851], [7.699, 10.11, 20.234], [5.965, 10.143, 23.861], [5.963, 6.641, 23.863], [7.769, 1.77, 14.716], [3.899, 5.153, 19.79], [2.154, 10.149, 22.338], [3.701, 1.178, 19.788], [8.816, 4.895, 21.858], [11.214, 6.645, 23.864], [7.819, 6.695, 20.304], [8.771, 6.649, 23.814], [4.963, 10.01, 20.02], [7.407, 3.143, 22.338], [9.275, 1.266, 19.855], [2.157, 3.149, 22.34], [2.009, 9.944, 16.363], [5.157, 3.928, 18.698], [8.818, 1.398, 21.857], [2.436, 10.051, 20.121], [8.775, 3.146, 23.815], [1.191, 3.105, 18.571], [4.816, 8.392, 23.436], [10.066, 8.396, 23.442], [8.98, 5.051, 19.693], [7.403, 6.643, 22.339], [10.069, 4.895, 23.442], [3.522, 6.648, 23.807], [4.821, 1.393, 23.439], [10.402, 8.38, 18.045], [8.647, 1.474, 16.536], [7.404, 10.144, 22.338], [1.038, 8.398, 22.052], [6.723, 0.44, 16.594], [10.188, 3.049, 20.03], [4.114, 2.14, 16.182], [7.822, 8.684, 18.087], [10.07, 1.398, 23.443], [3.849, 8.322, 19.665], [1.039, 1.402, 22.052], [3.567, 4.893, 21.854], [2.152, 6.647, 22.335], [10.257, 6.677, 19.856], [2.404, 6.642, 20.184], [1.037, 4.897, 22.05], [9.699, 7.453, 14.12], [10.335, 9.164, 12.151], [1.928, 1.533, 15.693], [9.393, 10.26, 15.802], [9.606, 0.89, 13.67], [8.983, 8.073, 16.237], [1.843, 3.438, 16.557], [10.268, 5.101, 14.706], [10.434, 1.468, 17.917], [5.667, 0.656, 10.728], [0.991, 10.058, 10.626], [2.83, 5.168, 18.076], [7.422, 3.357, 20.013], [4.122, 4.11, 16.742], [1.198, 10.018, 18.396], [5.332, 7.926, 11.76], [5.972, 8.74, 13.712], [8.248, 5.182, 15.527], [0.403, 8.179, 9.662], [1.172, 0.73, 13.803], [1.732, 5.672, 13.959], [2.526, 8.109, 18.037], [7.934, 5.5, 18.03]]}, "run_times": ["melt and quench of 2 cells with the learned potential PET-MAD, 64 runs (167 atoms): 2,553 to 7,236 s each on 4 vCPUs (AMD EPYC, Intel Xeon).", "r²SCAN relaxation, 128 runs (167 atoms): 514 to 8,829 s each on 16 vCPUs (AMD EPYC, Intel Xeon).", "HSE06 single point, 4 runs (167 atoms): 463 to 1,348 s each on 16 vCPUs (AMD EPYC, Intel Xeon)."]}